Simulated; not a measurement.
{"formula": "CsLi2I2Cl", "space_group": "Cmcm", "property": "band gap", "method": {"name": "HSE06, without phonons or spin–orbit coupling, but for the values that name the coupling", "program": "dft"}, "notes": ["The change that spin–orbit coupling makes to the gap is from HSE06 made self-consistent with it.", "Coordinates of k are in the reciprocal axes of the conventional cell."], "structure": {"cell": {"a": 10.542, "b": 12.217, "c": 6.287}, "sites": [["Cs", "4c", 0, 0.1651, 0.25], ["Li", "8e", 0.3577, 0, 0], ["I", "8g", 0.2117, 0.8718, 0.25], ["Cl", "4c", 0, 0.5819, 0.25]], "relaxed_in": "r²SCAN+rVV10", "starting_structure": "a calculated one from the Alexandria database"}, "values": {"band_gap_eV": 5.13, "gap_type": "indirect", "valence_top_at": "zone-boundary point k = (0, 0, 0.5)", "conduction_bottom_at": "Γ", "least_direct_gap_eV": 5.26, "least_direct_gap_at": "Γ", "band_gap_with_spin_orbit_eV": 4.97, "gap_type_with_spin_orbit": "direct, or nearly so", "least_direct_gap_with_spin_orbit_eV": 4.97}, "ground_state": {"method": "r²SCAN+rVV10", "program": "dft", "energy_above_hull_meV_per_atom": 28, "band_gap_eV": 4.65, "band_gap_with_spin_orbit_eV": 4.52, "magnetic_order": "none"}, "notes_on_the_results": {"on_the_method": {"known_error": "In our tests on ten ionic halides to which it gave 4 to 6 eV, HSE06 was 1.1 to 2.6 eV narrower than the measured band gap."}}, "run_times": {"this_property": ["HSE06 single point with band energies (12 atoms, 3×3×3 k-mesh, bands at 6 k-points): 22 s on 16 vCPUs (Intel Xeon).", "HSE06 single point (12 atoms, 8 k-points): 11 s on 16 vCPUs (Intel Xeon).", "HSE06+SOC single point (12 atoms, 8 k-points): 60 s on 16 vCPUs (Intel Xeon).", "Together these used 25 vCPU-minutes."]}}